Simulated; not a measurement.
{"formula": "Ag3SbS4", "space_group": "Pmn2_1", "property": "spin–orbit splittings at the band edges", "method": {"name": "r²SCAN with spin–orbit coupling", "program": "dft", "known_error": "In our tests on 11 semiconductors with no atom heavier than tellurium, r²SCAN's split-off energies were typically 5% under the measured ones (in Carrier and Wei, arXiv:cond-mat/0403409), while its gaps are usually too narrow, and its spin splittings have had only one test against measurement (Sakano et al., arXiv:1205.3005)."}, "notes": ["The bands, and so the gap, were made self-consistent with spin–orbit coupling, with no atom moved.", "The remaining notes are on the crystal's structure and ground state.", "r²SCAN puts Cu's and Ag's filled d levels too high, so such a compound's gap is typically 0.6 to 1.1 eV too narrow, and can close."], "caution": "Some of these results are doubtful; see the notes after them.", "structure": {"cell": {"a": 8.063, "b": 7.106, "c": 6.762}, "sites": [["Ag", "2a", 0, 0.1532, 0], ["Ag", "4b", 0.2424, 0.3209, 0.4792], ["Sb", "2a", 0, 0.8233, 0.4928], ["S", "2a", 0, 0.1339, 0.6206], ["S", "2a", 0, 0.8206, 0.1428], ["S", "4b", 0.2404, 0.6618, 0.6065]], "relaxed_in": "r²SCAN", "starting_structure": "a calculated one from the Open Quantum Materials Database"}, "values": {"r²SCAN_gap_without_the_coupling_eV": 0.52, "r²SCAN_gap_with_the_coupling_eV": 0.51, "valence_top_at": "Γ", "conduction_bottom_at": "Γ", "valence_spin_splitting_meV": 0, "valence_spin_splitting_coefficient_α_eV_Å": 0.08, "conduction_spin_splitting_meV": 0, "conduction_spin_splitting_coefficient_α_eV_Å": 0.07}, "ground_state": {"method": "r²SCAN", "program": "dft", "energy_above_hull_meV_per_atom": 9, "magnetic_order": "none"}, "notes_on_the_results": {"notes": ["r²SCAN's gap with the coupling, 0.51 eV, is well under HSE06's with spin–orbit coupling, 1.18, which can make the spin splittings many times too large.", "Without the coupling, neither edge is a threefold level that lies clear of the other bands, so no split-off energy is given.", "Spins at the valence edge: the band's two branches lie within 1 meV of each other. Near Γ they part by 2αk, with a linear coefficient α of 0.08 eV Å along [0 1 0] and next to nothing across it. The spins keep mostly to one axis, along [1 0 0]. Their component along it makes up 99% of their squared length, with each direction of k weighted by its splitting squared. Rashba's pattern makes up 59% of the spins' squared length, with the same weights.", "Spins at the conduction edge: the band's two branches lie within 1 meV of each other. Near Γ they part by 2αk, with a linear coefficient α of 0.07 eV Å along [1 0 0], under 0.05 along [0 1 0], and next to nothing at right angles to both. The spins mix Rashba's pattern with Dresselhaus's. Their component along any one axis makes up at most 89% of their squared length, with each direction of k weighted by its splitting squared. Rashba's pattern makes up 82% of the spins' squared length, with the same weights."]}, "run_times": {"this_property": ["r²SCAN+SOC single point with band energies (16 atoms, 48 k-points, with a search for the band edges over many further k-points): 1.8 min on 16 vCPUs (AMD EPYC)."]}}